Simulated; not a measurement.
{"formula": "Ba3CaZn3", "space_group": "Cmcm", "property": "orbital make-up of the electronic states", "method": {"name": "r²SCAN, with Löwdin's projections of the states", "program": "our DFT code", "known_error": "In our tests on 61 crystals, our DFT code and VASP agreed within 0.05 eV on a centre and 1 point on a share nine times in ten, but another choice of orbitals often changes a share by 10 to 60% of itself, and typically moves a centre by 0.1 eV, or by 0.3 for an early metal's d and 0.7 for a metal's p."}, "notes": ["Our DFT code projects the states on free atoms' orbitals, made orthogonal by Löwdin's method, and our own script averages over energy, so counts and shares are approximate.", "A shell's centre is the mean energy of the middle 80% of its filled states, over all its element's atoms, and its marks are the means around their 10% and 90% points. Its count includes its share of the bonds, so a formally empty shell has one too.", "In our tests against measurement (in arXiv:1505.05245 and arXiv:2007.11150), r²SCAN put the d states of Zn and Cd 1.6 to 3.2 eV too high.", "Energies are from the Fermi level, and states are counted down to −17 eV. A shell may have gaps between its marks, so its centre is a mean and needn't be a level. Weight in a distant band can pull a mark far out, and the centre too.", "Densities of states are of both spins, and are converged to about 5%, except beside narrow peaks and in dips. Those at the Fermi level are averaged over about 0.1 eV, so beside a steep edge they take in its tail.", "The rest of the states lies in shells that aren't named, such as most elements' outer s, or in no orbital, as between the atoms. Most metals' empty p shells aren't projected on, so their neighbours' counts and shares take in part of that weight.", "The empty d shells of Ba and Ca are projected on for the shares, and not for the counts.", "The d shells of Ba and Ca are wide enough to take in part of the neighbours' states, so their weight at the Fermi level can be too high.", "These states are calculated without spin–orbit coupling, which would split Ba 5p."], "structure": {"cell": {"a": 4.34, "b": 12.414, "c": 19.05}, "sites": [["Ba", "4c", 0, 0.0033, 0.25], ["Ba", "8f", 0, 0.2735, 0.6133], ["Ca", "4a", 0, 0, 0], ["Zn", "4c", 0, 0.2988, 0.25], ["Zn", "8f", 0, 0.4311, 0.1144]], "relaxed_in": "r²SCAN", "starting_structure": "a calculated one from the Alexandria database"}, "values": {"filled_shells": {"Ba 5p": {"electrons_per_atom": 6.0, "centre_eV": -14.28, "lower_mark_eV": -14.5, "upper_mark_eV": -14.1}, "Zn 3d": {"electrons_per_atom": 10.0, "centre_eV": -7.31, "lower_mark_eV": -7.4, "upper_mark_eV": -7.2}}, "states_at_the_fermi_level_per_eV_per_atom": 0.91, "mean_states_per_eV_per_atom_in_ranges_from_the_fermi_level": {"−1.5 to 0 eV": 0.69, "−0.3 to 0 eV": 0.84, "0 to 0.3 eV": 0.83, "0 to 1.5 eV": 1.18}, "shares_at_the_fermi_level_percent": {"Ba 5d": 57, "Ca 3d": 10, "the rest": 33}, "states_at_the_fermi_level_per_eV_per_atom_of_its_element": {"Ba 5d": 1.21, "Ca 3d": 0.63, "Zn 3d": 0.004}}, "ground_state": {"method": "r²SCAN", "program": "our DFT code", "energy_above_hull_meV_per_atom": 85, "magnetic_order": "none"}, "notes_on_the_results": {"notes": ["Within 1.5 eV of the Fermi level the density of states, per eV and atom and averaged over about 0.1 eV, is highest (1.72) at +1.00 eV. Within 1.5 eV of the Fermi level it is lowest (0.38) at −1.00 eV."]}, "run_times": {"this_property": ["Our DFT code, r²SCAN single point with density of states, 2 runs (14 atoms, 243 k-points, 1,024-point k-mesh for the density of states): 54 to 74 s each on 16 vCPUs (AMD EPYC).", "Of these, the runs added for the analysis of the shells (methods run: r²SCAN) used 20 vCPU-minutes.", "Of these, the runs added for the analysis of the Fermi level (methods run: r²SCAN) used 14 vCPU-minutes.", "A calculation may also rest on runs that weren't added for it."]}}